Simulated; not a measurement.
{"formula": "Y13Ru2", "space_group": "P-1", "property": "electric field gradients and quadrupole couplings", "method": {"name": "r²SCAN", "program": "dft", "known_error": "In our tests on 74 crystals, none a known magnet or with a U, 83 quadrupole couplings lay typically 10% from the measured ones, but small ones can be far off, and in four salts with nearly degenerate d orbitals Fe's Mössbauer splittings were mostly 1.6 to 3 times too large."}, "notes": ["The gradients are for atoms at rest. Vzz is the tensor's principal value of largest size. A coupling is the size of eQVzz/h, for the isotope's tabulated quadrupole moment Q (Stone, IAEA, INDC(NDS)-0833, 2021). A site's number counts its element's sites in the structure's order.", "The gradients are those of the magnetic state, whose order, uneven filling of the orbitals or slight distortion can give a site a gradient or an asymmetry that the structure's symmetry forbids. Where it makes a site's atoms differ, the largest is given. An NQR line leaves out the hyperfine field of that order, which would split it.", "The remaining notes are on the crystal's structure and ground state.", "r²SCAN can give a metal moments that are too large, or that the real one lacks, and can choose the wrong order."], "caution": "Some of these results are doubtful; see the notes after them.", "structure": {"cell": {"a": 6.398, "b": 8.284, "c": 9.831, "alpha": 64.92, "beta": 89.17, "gamma": 82.53}, "sites": [["Y", "1a", 0, 0, 0], ["Y", "2i", 0.0643, 0.5238, 0.3132], ["Y", "2i", 0.1678, 0.0679, 0.6095], ["Y", "2i", 0.227, 0.6176, 0.9297], ["Y", "2i", 0.311, 0.1617, 0.2288], ["Y", "2i", 0.4003, 0.6788, 0.5536], ["Y", "2i", 0.4473, 0.2324, 0.8506], ["Ru", "2i", 0.1968, 0.8362, 0.2803]], "relaxed_in": "r²SCAN", "starting_structure": "a calculated one from the Alexandria database"}, "values": {"sites": {"Y1": {"Vzz_1e21_V_per_m2": -10.8, "asymmetry": 0.11}, "Y2": {"Vzz_1e21_V_per_m2": -5.09, "asymmetry": 0.62}, "Y3": {"Vzz_1e21_V_per_m2": -4.71, "asymmetry": 0.98}, "Y4": {"Vzz_1e21_V_per_m2": 1.98, "asymmetry": 0.58}, "Y5": {"Vzz_1e21_V_per_m2": -4.22, "asymmetry": 0.2}, "Y6": {"Vzz_1e21_V_per_m2": -4.99, "asymmetry": 0.57}, "Y7": {"Vzz_1e21_V_per_m2": -5.91, "asymmetry": 0.31}, "Ru": {"Vzz_1e21_V_per_m2": -1.27, "asymmetry": 0.79, "Vzz_axis": "along c", "isotope": "101Ru", "quadrupole_coupling_size_MHz": 14.1, "highest_NQR_line_MHz": 3.86}}}, "ground_state": {"method": "r²SCAN", "program": "dft", "energy_above_hull_meV_per_atom": 52, "magnetic_order": "antiferromagnetic"}, "notes_on_the_results": {"notes": ["By Löwdin's projections, Ru's d orbitals hold 7.62 electrons, and dxy + dx²−y² − (dxz + dyz)/2 − dz² is 0.00, with z along the axis of Vzz. These counts move charge from anions to cations, so they compare only between sites with like neighbours, and to about 0.03 electron. A positive imbalance makes Vzz more positive, but uneven p orbitals, which aren't counted, often outweigh it.", "At Y1, Y2, Y3, Y4, Y5, Y6 and Y7, a coarser mesh of k-points may change the gradient by up to a quarter, or by 0.04 × 10²¹ V/m² where it is small.", "Where the asymmetry is near 1, Vzz's sign and axis say little."]}, "run_times": {"this_property": ["r²SCAN single point with electric field gradients (30 atoms, 120 k-points, spin-polarised): 8.3 min on 16 vCPUs (AMD EPYC).", "r²SCAN single point with electric field gradients (30 atoms, 70 k-points, spin-polarised): 22 min on 32 vCPUs (Intel Xeon).", "r²SCAN single point with electric field gradients, with its SCF unconverged, 2 runs (30 atoms, 70 k-points, spin-polarised): 9.3 to 19 min each on 16 vCPUs (AMD EPYC).", "r²SCAN single point (30 atoms, 112 k-points, spin-polarised): 6.6 min on 16 vCPUs (AMD EPYC).", "Together these used 24 vCPU-hours."]}}